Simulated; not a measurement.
{"formula": "BaCa(CO3)2", "space_group": "C2/c", "property": "electric field gradients and quadrupole couplings", "method": {"name": "r²SCAN", "program": "dft", "known_error": "In our tests on 74 crystals, 83 quadrupole couplings of various elements lay typically 10% from the measured ones, and within 25% four times in five, though small ones can be far off."}, "notes": ["The gradients are for atoms at rest. Vzz is the tensor's principal value of largest size. A coupling is the size of eQVzz/h, for the isotope's tabulated quadrupole moment Q (Stone, IAEA, INDC(NDS)-0833, 2021). A site's number counts its element's sites in the structure's order.", "The remaining notes are on the crystal's structure and ground state.", "The gap in r²SCAN is typically 20 to 30% too narrow, by our tests."], "caution": "Some of these results are doubtful; see the notes after them.", "values": {"sites": {"Ba": {"Vzz_1e21_V_per_m2": 1.24, "asymmetry": 0.91, "isotope": "137Ba", "quadrupole_coupling_size_MHz": 7.05, "highest_NQR_line_MHz": 3.98}, "Ca": {"Vzz_1e21_V_per_m2": -2.13, "asymmetry": 0.29, "isotope": "43Ca", "quadrupole_coupling_size_MHz": 2.1, "highest_NQR_line_MHz": 0.447}, "C": {"Vzz_1e21_V_per_m2": 2.99, "asymmetry": 0.04}, "O1": {"Vzz_1e21_V_per_m2": 12.0, "asymmetry": 0.86, "Vzz_axis": "towards a neighbouring C", "isotope": "17O", "quadrupole_coupling_size_MHz": 7.41, "highest_NQR_line_MHz": 2.01}, "O2": {"Vzz_1e21_V_per_m2": -12.2, "asymmetry": 0.93, "Vzz_axis": "at 90° to its shortest bond (to C)", "isotope": "17O", "quadrupole_coupling_size_MHz": 7.57, "highest_NQR_line_MHz": 2.02}, "O3": {"Vzz_1e21_V_per_m2": 11.5, "asymmetry": 0.94, "Vzz_axis": "towards a neighbouring C", "isotope": "17O", "quadrupole_coupling_size_MHz": 7.12, "highest_NQR_line_MHz": 1.9}}}, "structure": {"cell": {"a": 8.407, "b": 10.066, "c": 6.781, "beta": 110.21}, "sites": [["Ba", "4e", 0, 0.145, 0.25], ["Ca", "4e", 0, 0.5958, 0.25], ["C", "8f", 0.2425, 0.3803, 0.2677], ["O", "8f", 0.0987, 0.3829, 0.116], ["O", "8f", 0.1714, 0.2274, 0.6838], ["O", "8f", 0.2078, 0.0135, 0.6215]], "relaxed_in": "r²SCAN", "starting_structure": "a calculated one from the Alexandria database"}, "ground_state": {"method": "r²SCAN", "program": "dft", "energy_above_hull_meV_per_atom": 10, "magnetic_order": "none"}, "notes_on_the_results": {"notes": ["By Löwdin's projections, O1's p orbital along the axis of Vzz holds 1.43 electrons, and the two across it 1.72 each on average; O2's p orbital along the axis of Vzz holds 1.81 electrons, and the two across it 1.53 each on average; O3's p orbital along the axis of Vzz holds 1.43 electrons, and the two across it 1.72 each on average. These counts move charge from anions to cations, so they compare only between sites with like neighbours, and to about 0.03 electron. In our tests such counts followed large changes of a gradient, but not always those of about 10%.", "Where the asymmetry is near 1, Vzz's sign and axis say little.", "The remaining notes are on the crystal's structure and ground state.", "The crystal lies 10 meV per atom above another structure of this formula, one from the Materials Project in space group P2_1/m."]}, "run_times": {"this_property": ["r²SCAN single point with electric field gradients (20 atoms, 160 k-points): 10 s on 16 vCPUs (AMD EPYC).", "r²SCAN single point (20 atoms, 160 k-points): 13 s on 16 vCPUs (AMD EPYC).", "Together these used 6.1 vCPU-minutes."]}}